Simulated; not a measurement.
{"formula": "KOH", "space_group": "P2_1/c", "property": "large polarons", "method": {"name": "r²SCAN, by Fröhlich's model and Feynman's solution of it, from the band masses, the Born charges and the vibrations at Γ", "program": "dft", "known_error": "In our tests on six simple semiconductors and halides, the electrons' coupling lay within 20% of the value that follows from measurements in five (listed by Devreese, arXiv:cond-mat/0004497) and was half of it in CuCl (whose measured phonon we took from memory), and holes, edges of d or f bands and compounds of Pb, Bi or Po weren't tested."}, "notes": ["Masses are in electron masses, at the polar phonons' energy from each band edge, and α is the Fröhlich coupling. The model leaves out short-range forces, which can trap a carrier whatever its α.", "Here k is in the reciprocal vectors of the cell that is given.", "The remaining notes are on the crystal's structure and ground state.", "The gap in r²SCAN is typically 20 to 30% too narrow, by our tests."], "caution": "Some of these results are doubtful; see the notes after them.", "structure": {"cell": {"a": 5.607, "b": 3.966, "c": 7.843, "beta": 110.81}, "sites": [["K", "4e", 0.2202, 0.2486, 0.4307], ["O", "4e", 0.2889, 0.7309, 0.1992], ["H", "4e", 0.4319, 0.6128, 0.733]], "relaxed_in": "r²SCAN", "starting_structure": "a measured one, of the deuterated compound, from the Crystallography Open Database"}, "values": {"electron_frohlich_coupling": 3.67, "electron_polaron_binding_meV": 162, "electron_polaron_mass_m_e": 1.1, "hole_frohlich_coupling": 9.83, "hole_polaron_binding_meV": null, "hole_polaron_mass_m_e": null, "mean_longitudinal_polar_phonon_meV": 42}, "ground_state": {"method": "r²SCAN", "program": "dft", "energy_above_hull_meV_per_atom": 0, "magnetic_order": "none"}, "notes_on_the_results": {"notes": ["ε∞ is 2.37 and ε₀ is 7.77, and 1/ε∞ − 1/ε₀, as a mean over directions, is 0.294. The longitudinal polar modes that screen most lie at about 38 meV.", "Electrons, at Γ: the conductivity mass is 0.46, and α uses ⟨√m⟩² = 0.46. Summed over the polar modes, α is 3.67, and with a mean phonon of 42 meV the length √(ħ/2mω) is 14.0 Å. The polaron is bound by 162 meV, and its mass is 1.1.", "Holes, at the zone-boundary point k = (0.5, 0, 0): the conductivity mass is 2.6, and α uses ⟨√m⟩² = 3.3. Summed over the polar modes, α is 9.83, and with a mean phonon of 42 meV the length √(ħ/2mω) is 5.3 Å. The polaron is bound by 546 meV, and its mass is 1100. With the band's anisotropy, the coupling is taken to add to the polaron's mass as α = 13.10 would in a round band. By direction and band, the masses run from about 1.3 to 22 or more, so one mass stands for them only roughly. The polaron's binding and mass count as no value, since so strongly coupled a carrier may well trap itself and hop, which a large polaron's model doesn't describe. At Γ the valence bands are within 0.03 eV of this edge, which a parabola with that conductivity mass wouldn't be, so the holes' values are rough."]}, "run_times": {"this_property": ["r²SCAN DFPT Γ-point phonons, permittivity and Born charges with their ground state (12 atoms, 60 k-points, further k-points of its own for the field's response): 17 s on 16 vCPUs (AMD EPYC).", "r²SCAN single point with band energies, 2 runs (12 atoms, 60 k-points, bands at 105 k-points): 5 s each on 16 vCPUs (AMD EPYC).", "r²SCAN single point with band energies, 2 runs (12 atoms, 60 k-points, bands at 11 k-points): 6 to 7 s each on 4 vCPUs (AMD EPYC).", "Together these used 8.1 vCPU-minutes."]}}